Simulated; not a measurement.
{"formula": "GaAlN2", "space_group": "P-4m2", "property": "point defect", "of": {"defect": "Ga on Al's site"}, "method": {"name": "HSE06 supercell at one k-point, with the atoms held where r²SCAN left them after a search in PBEsol, and corrected for its size", "program": "VASP 6.6.1, with our DFT code for the band gap and the permittivities, and pydefect 0.10.1 for the correction"}, "notes": ["Charges from +2 to −2 were calculated, in a supercell of 72 atoms whose images lie 9.9 Å apart. There, at one mean-value k-point, away from Γ, VASP relaxed 15 defect structures with PBEsol, and then, with r²SCAN, the best at each charge that the defect held. A relaxation stops, often at its first step in the second functional, once it is predicted to gain under 4 meV more in the first or 8 meV in the second, and that gain is counted. One that runs out of steps may have up to 50 meV left. The size correction (after Kumagai and Oba) uses a static permittivity of 8.8 to 8.9 by axis.", "VASP then ran HSE06 on one of the defect's structures and on the perfect cell, with the atoms held. Those are the states that were stable in r²SCAN or might become so, and the hybrid hasn't tested any other charge. The valence-band top is the perfect cell's highest level, moved by r²SCAN's step from its k-point to the true top, and the gap of 4.2 eV is HSE06's by our DFT code.", "An electron that might trap itself beside it wasn't sought. Only the nearest neighbours are listed, so longer bonds may be left out.", "The remaining notes are on the crystal's structure and ground state.", "The gap in r²SCAN is typically 20 to 30% too narrow, by our tests."], "caution": "Some of these results are doubtful; see the notes after them.", "values": {"host_band_gap_eV": 4.17, "stable_charges": [0], "transition_levels": []}, "structure": {"cell": {"a": 3.139, "c": 4.423}, "sites": [["Ga", "1a", 0, 0, 0], ["Al", "1c", 0.5, 0.5, 0.5], ["N", "2g", 0, 0.5, 0.2609]], "relaxed_in": "r²SCAN", "starting_structure": "a calculated one from the Open Quantum Materials Database"}, "ground_state": {"method": "r²SCAN", "program": "our DFT code", "energy_above_hull_meV_per_atom": 16, "magnetic_order": "none"}, "notes_on_the_results": {"notes": ["The defect is neutral at every Fermi level, with no level found in the gap. No positive state was found to be stable in the gap. No negative state was found to be stable in the gap.", "Counting from the valence-band top, the study from r²SCAN's energies, in the same gap, has no level in the gap.", "At a charge of 0, it has 4 N at 1.96 Å, where Al had 4 N at 1.89 Å.", "HSE06 often makes so wide a gap too narrow, by a few tenths of an eV or, in the widest, by over 2 eV, so levels may lie further from one edge or both than is given, and one just inside the true gap may be missed.", "The remaining notes are on the crystal's structure and ground state.", "Another structure of this formula, one from the Materials Project in space group P3m1, lies 8 meV per atom below the crystal."], "on_the_method": {"known_error": "This sort of defect wasn't checked systematically, but donors' levels deeper than 0.1 eV were 0.3 eV from measured ones on average, and anion vacancies' 0.5 eV."}}, "run_times": {"this_property": ["Our DFT code, r²SCAN single point (4 atoms, 192 k-points): 4 s on 4 vCPUs (Intel Xeon).", "Our DFT code, HSE06 single point with band energies (4 atoms, 108 k-points, bands at 1 k-point): 6 s on 16 vCPUs (Intel Xeon).", "Our DFT code, r²SCAN single point with band energies (4 atoms, 567 k-points, bands at 4 k-points): 5 s on 4 vCPUs (Intel Xeon).", "Our DFT code, r²SCAN DFPT Γ-point phonons, permittivity and Born charges with their ground state (4 atoms, 192 k-points, further k-points of its own for the field's response): 11 s on 4 vCPUs (AMD EPYC).", "pydefect, finite-size charge corrections, 14 runs: 2 s each on 4 vCPUs (AMD EPYC), summing to 28 s.", "Its runs, timed or not, include those on the perfect crystal, and the semilocal search for the defect's structures."]}}